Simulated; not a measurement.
{"formula": "MnFeNiAl", "space_group": "F-43m", "property": "Bader charges", "method": {"name": "r²SCAN, with Bader's analysis of the density", "program": "our DFT code", "known_error": "In our tests on over 100 crystals, our DFT code's and VASP's mean charges of an element differed by 0.01 e in the median, and by about 0.3 e at most, in perchlorates, where our DFT code's match a calculation with all the electrons."}, "notes": ["Sites are numbered by element in the order of the structure's list, and are given only where an element's atoms differ by 0.05 e or more.", "A range is over the atoms of one site, which the magnetic order or its distortion makes unlike.", "A Bader charge is not an oxidation state: in a salt it's usually smaller, and in an alloy it also counts how the atoms share the space.", "Our own script averages the atoms' charges, and gives any maximum of the density on a bond between two like atoms of a non-metal or metalloid to those atoms.", "Electrons between the atoms, as in an electride, count as an atom's unless the density has a maximum there.", "The remaining notes are on the crystal's structure and ground state.", "r²SCAN puts the magnetic metals Cr, Fe and Co too low in energy beside many of their compounds, so one that has been made can seem unstable, most of all where that element is among its competing phases.", "r²SCAN can give a metal moments that are too large, or that the real one lacks, and can choose the wrong order."], "caution": "The crystal's structure or ground state is in some doubt; see the notes after the results.", "values": {"mean_charges_e": {"Mn": 0.42, "Fe": -0.93, "Ni": -1.24, "Al": 1.75}, "charges_of_unlike_sites_e": {"Fe": {"from": -1.0, "to": -0.72}, "Ni": {"from": -1.36, "to": -1.2}}, "mean_basin_volumes_Å3": {"Mn": 10.9, "Fe": 14.9, "Ni": 15.2, "Al": 6.2}}, "structure": {"cell": {"a": 5.734}, "sites": [["Mn", "4a", 0, 0, 0], ["Fe", "4c", 0.25, 0.25, 0.25], ["Ni", "4d", 0.75, 0.75, 0.75], ["Al", "4b", 0.5, 0.5, 0.5]], "relaxed_in": "r²SCAN", "starting_structure": "a calculated one from the Open Quantum Materials Database"}, "ground_state": {"method": "r²SCAN", "program": "our DFT code", "energy_above_hull_meV_per_atom": 86, "magnetic_order": "ferrimagnetic"}, "notes_on_the_results": {"notes": ["The remaining notes are on the crystal's structure and ground state.", "In its magnetic order, a distortion shifts atoms by up to 0.04 Å, which is averaged out in the structure that is given."]}, "run_times": {"this_property": ["Our DFT code, r²SCAN single point with Bader charges (16 atoms, 1,372 k-points, spin-polarised): 71 s on 16 vCPUs (AMD EPYC)."]}}